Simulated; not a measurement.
{"formula": "CaLa2Pt9", "space_group": "R-3m", "property": "optical response and colour of a metal", "method": {"name": "r²SCAN", "program": "dft", "known_error": "In our tests on 21 metals, its reflectance near 633 nm missed the measured one by 4 percentage points in the median, but by 19 to 28 in copper, TiN and AuAl₂, and in an earlier test by 38 in VN."}, "notes": ["The spectrum is that of independent particles, without local fields or spin–orbit coupling. The free electrons' damping isn't calculated, but taken as 0.1 eV. The transitions between bands are smeared by 0.1 eV, and their lifetimes, which would smooth peaks and dips, are left out.", "A reflectance is a flat surface's at normal incidence, and the colour is that of its mirror reflection in daylight. They and ε are means over polarisations. The film is free-standing and has that mean ε, and the sunlight is AM1.5G. The sphere is far smaller than the wavelength, and a value for a range is a mean over photon energy.", "r²SCAN misplaces the f levels of La, so the transitions from or to them are unreliable.", "The lowest plasmon is taken as the first energy at which ε₁ rises through zero with an ε₂ under 2, or under 5 if that zero is sharp."], "values": {"unscreened_plasma_energy_of_free_electrons_eV": 3.19, "least_unscreened_plasma_energy_over_polarisations_eV": 2.36, "polarisation_of_plasmon_and_onset": "across c", "lowest_plasmon_eV": null, "interband_onset_eV": null, "reflectance_percent": {"450 nm": 51, "550 nm": 56, "633 nm": 59, "650 nm": 59}, "permittivity_at_633_nm": {"ε1": -4.7, "ε2": 22}, "interband_ε2": {"0.5 eV": 90, "0.75 eV": 43, "1 eV": 31, "1.25 eV": 34, "1.5 eV": 34, "2 eV": 21, "3 eV": 13, "5 eV": 7.7}, "plasmonic_quality_−ε1/ε2_at_633_nm": 0.22, "colour_CIELAB": {"L*": 80, "a*": 0, "b*": 5, "C*": 5}, "sunlight_absorbed_by_an_opaque_piece_percent": 40, "daylight_through_a_10_nm_film_percent": 24, "width_of_hyperbolic_range_eV": 0.0, "absorption_of_a_small_sphere_in_water_um2_per_um3": {"400 to 700 nm": 15, "700 to 1350 nm": 4.7}, "mean_interband_ε2_from_800_to_2500_nm": 42}, "structure": {"cell": {"a": 5.444, "c": 26.817}, "sites": [["Ca", "3a", 0, 0, 0], ["La", "6c", 0, 0, 0.1379], ["Pt", "3b", 0, 0, 0.5], ["Pt", "6c", 0, 0, 0.3324], ["Pt", "18h", 0.1651, 0.8349, 0.25]], "relaxed_in": "r²SCAN", "starting_structure": "a calculated one from the Alexandria database"}, "ground_state": {"method": "r²SCAN", "program": "dft", "energy_above_hull_meV_per_atom": 55, "magnetic_order": "none"}, "notes_on_the_results": {"notes": ["The free electrons' plasma energy is 3.19 eV (3.5 across c and 2.4 along c). The plasmon is given for light polarised across c, where the crystal conducts best. That polarisation's ε₁ first rises through zero at 1.26 eV, but with an ε₂ of 25 that is too damped to count as a plasmon. That polarisation has no plasmon up to 24 eV.", "For light polarised across c, the ε₂ of the transitions between bands is already over 1 at 0.3 eV, the lowest energy that is looked at, so no onset is given.", "At 633 nm, by axis, ε is 0.55 + 20i across c and −15 + 26i along c. Depending on the polarisation, it reflects 53% across c and 70% along c, a contrast of 17 points.", "The absorption of a small sphere of it in water has no strong, clear peak between 0.5 and 5 eV, but rises to 61 μm² per μm³ by 5 eV. The sphere's plasmon needs ε₁ near −3.5 and a small ε₂.", "From 2.72 eV to 3.36 eV, ε₁ is negative for one polarisation and positive for another, and that is the widest of several such stretches. But to count as hyperbolic it has to be larger in size than ε₂ in both, and no such range is 0.05 eV wide. Within that stretch it comes nearest at 3.00 eV, where ε is 1.2 + 14i across c and −5.4 + 11i along c."]}, "run_times": {"this_property": ["r²SCAN single point with independent-particle optics (12 atoms, 256 k-points, 239 bands, k·p interpolation between the k-points): 5.9 min on 4 vCPUs (Intel Xeon)."]}}